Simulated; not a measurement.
{"formula": "C12H22F3OP", "space_group": "Cc", "property": "Bader charges", "method": {"name": "r²SCAN+rVV10, with Bader's analysis of the density", "program": "our DFT code", "known_error": "In our tests on over 100 crystals, our DFT code's and VASP's mean charges of an element differed by 0.01 e in the median, and by about 0.3 e at most, in perchlorates, where our DFT code's match a calculation with all the electrons."}, "notes": ["Sites are numbered by element in the order of the structure's list, and are given only where an element's atoms differ by 0.05 e or more.", "A Bader charge is not an oxidation state: in a salt it's usually smaller, and in an alloy it also counts how the atoms share the space.", "Our own script averages the atoms' charges, and gives any maximum of the density on a bond between two like atoms of a non-metal or metalloid to those atoms.", "The remaining notes are on the crystal's structure and ground state.", "In a crystal of molecules, the gap in r²SCAN+rVV10 was typically 35 to 45% narrower than by G₀W₀ in our tests."], "values": {"mean_charges_e": {"C": 0.0, "H": 0.04, "P": 2.54, "O": -1.24, "F": -0.69}, "charges_of_unlike_sites_e": {"C1": -0.02, "C2": -0.44, "C3": -0.03, "C4": 1.8, "C5": -0.03, "C6": -0.76, "C7": -0.48, "C8": -0.03, "C9": -0.03, "C10": -0.92, "C11": -0.04, "C12": 0.94, "H1": 0.01, "H2": 0.01, "H3": 0.02, "H4": 0.02, "H5": 0.12, "H6": 0.02, "H7": 0.04, "H8": 0.09, "H9": 0.01, "H10": 0.02, "H11": 0.06, "H12": 0.05, "H13": 0.02, "H14": 0.01, "H15": 0.02, "H16": 0.04, "H17": 0.08, "H18": 0.03, "H19": 0.04, "H20": 0.07, "H21": 0.01, "H22": 0.02}, "mean_basin_volumes_Å3": {"C": 9.2, "H": 6.5, "P": 6.8, "O": 17.4, "F": 15.4}}, "structure": {"cell": {"a": 8.295, "b": 19.779, "c": 8.288, "beta": 101.03}, "sites": [["C", "4a", 0, 0.0392, 0], ["C", "4a", 0.015, 0.1105, 0.0726], ["C", "4a", 0.0239, 0.106, 0.2591], ["C", "4a", 0.0919, 0.4194, 0.9117], ["C", "4a", 0.1012, 0.1765, 0.7136], ["C", "4a", 0.2027, 0.2357, 0.1142], ["C", "4a", 0.2517, 0.1514, 0.8355], ["C", "4a", 0.304, 0.0817, 0.7826], ["C", "4a", 0.3635, 0.3478, 0.4967], ["C", "4a", 0.379, 0.1076, 0.1668], ["C", "4a", 0.3935, 0.2011, 0.8329], ["C", "4a", 0.4432, 0.1235, 0.3293], ["H", "4a", 0.0025, 0.1392, 0.6921], ["H", "4a", 0.0285, 0.1558, 0.3163], ["H", "4a", 0.0539, 0.2238, 0.7546], ["H", "4a", 0.1104, 0.0092, 0.0424], ["H", "4a", 0.1026, 0.2629, 0.0361], ["H", "4a", 0.131, 0.0774, 0.3197], ["H", "4a", 0.1394, 0.1859, 0.5963], ["H", "4a", 0.1865, 0.2359, 0.2414], ["H", "4a", 0.217, 0.0418, 0.7961], ["H", "4a", 0.2568, 0.3708, 0.5352], ["H", "4a", 0.3184, 0.2606, 0.1094], ["H", "4a", 0.3129, 0.0852, 0.6531], ["H", "4a", 0.3404, 0.3482, 0.3628], ["H", "4a", 0.355, 0.2534, 0.8449], ["H", "4a", 0.4249, 0.0672, 0.8503], ["H", "4a", 0.371, 0.2952, 0.5378], ["H", "4a", 0.4324, 0.0665, 0.1091], ["H", "4a", 0.3968, 0.4864, 0.5386], ["H", "4a", 0.4134, 0.4195, 0.7807], ["H", "4a", 0.4304, 0.1954, 0.714], ["H", "4a", 0.4747, 0.4599, 0.3659], ["H", "4a", 0.4994, 0.1904, 0.9301], ["P", "4a", 0.2133, 0.1498, 0.0484], ["O", "4a", 0.3998, 0.1671, 0.422], ["F", "4a", 0.0566, 0.4548, 0.0398], ["F", "4a", 0.1457, 0.4646, 0.8124], ["F", "4a", 0.2217, 0.3796, 0.9736]], "relaxed_in": "r²SCAN+rVV10", "starting_structure": "a measured one from the Crystallography Open Database"}, "ground_state": {"method": "r²SCAN+rVV10", "program": "our DFT code", "energy_above_hull_meV_per_atom": 152, "magnetic_order": "none"}, "notes_on_the_results": {"notes": ["The basins leave out 3% of the cell, where the density is under 0.001 electrons per bohr³.", "The remaining notes are on the crystal's structure and ground state.", "Its volume ends 6% smaller than in the measured structure from which it began. The calculation leaves out thermal and zero-point expansion."]}, "run_times": {"this_property": ["Our DFT code, r²SCAN+rVV10 single point with Bader charges (78 atoms, 60 k-points): 48 s on 16 vCPUs (AMD EPYC)."]}}